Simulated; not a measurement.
{"material": "amorphous TiO₂", "defect": "Ru in place of Ti", "method": "These results are calculated by density functional theory, in the hybrid HSE06 unless a key names another functional. The film is modelled by 6 periodic cells, with no surface, which were chosen from 8 for a low energy and a wide gap. First the learned potential PET-MAD-S 1.6 quenched them from the melt at about 50 K/ps, with springs to keep hot anions from pairing. r²SCAN then aged each by keeping whichever of over 100 local disturbances lowered it, and r²SCAN+rVV10 relaxed it to zero stress. Plain r²SCAN then relaxed its atoms once more. Each site is a random Ti atom of a cell. The film only relaxes about the defect, and isn't melted or annealed with it, so an impurity that was there during growth may be bonded otherwise. Our plane-wave PAW DFT code relaxed each charge at fixed volume and spin, first in r²SCAN (500 eV) from distorted starts and from the neighbouring charges' structures, and then in HSE06 (450 eV) from the best of those, at Γ. Spin–orbit coupling and zero-point motion are left out. Charged cells have Kumagai and Oba's correction, and vertical levels that of Gake et al., both in our own code, with the film's dielectric constants from perturbation theory in r²SCAN, at Γ in one to three of its cells.", "known_error": "In our tests, mostly on vacancies, H and main-group guests in oxides and nitrides, a site's thermodynamic level in HSE06 moved by 0.05 eV in VASP at the same structures (root mean square), by 0.2 in a cell four times as large, and by 0.2 with 60% more starts, which moved a mean of six sites by 0.1. Most hardly moved, and a few by 1 eV or more. Those starts moved HSE06's vertical levels by 0.4 eV, and formation energies in both HSE06 and r²SCAN by 0.2, apart from two sites in Si₃N₄. Where we compared them, HSE06's gaps of such cells lay from about 1.5 eV under measured ones (SiO₂ and AlN) to about 1 over (Nb₂O₅), so whether a level near an edge is in a real film's gap isn't settled.", "check_against_measurements": "In HSE06, eleven vertical levels in amorphous oxides were 0.9 eV from measured absorption, photoemission and detrapping energies (root mean square), which misses our bar of 0.6, though an absorption also has the attraction that these leave out. The error in a change was 1.2 eV, against 2.1 for predicting none. HSE06's thermodynamic levels in two silicate glasses failed against redox potentials in melts: under 80% of pairs were in order, and changes were worse than predicting none. A melt compensates each charge and these cells don't, and the errors follow the defect's charge, by about 1 eV for each unit.", "definitions": "A level is the Fermi level at which two relaxed charges are equal in energy, whatever barrier lies between them. A vertical level keeps the atoms of its first charge, and has no attraction between electron and hole. Each method's edges are its own highest filled and lowest empty levels of the same cell with nothing added. They can be tail states, and they and the film's own traps can lie on the miscoordinated atoms that a fast quench leaves. U is the level at which a charge gains an electron less that at which it loses one. It is given only at sites where every carrier is on or beside the defect, and the spin on the Ru changes in both steps with no bond between anions made or broken, so its mean needn't be the difference of the mean levels. A carrier counts as spread if under about half of it lies in a sphere of 15 atoms' volume. So small a cell can't hold a shallow, hydrogen-like state. A state with no unpaired electron is spin-restricted. Each method has its own state of each charge, which is the lowest that it found, except that one with a spread carrier has to be 0.7 eV lower to count, and one with a carrier trapped elsewhere 0.5 eV. Charges that weren't tried can be lower, as the film itself can trap further carriers. A bond is any contact within 0.45 Å of the covalent radii's sum that no third atom bridges at over 80°. Formation energies have the Fermi level at the method's own valence edge, and exchange atoms with hcp Ru and ω-Ti. They leave out what the glass itself gained, where undoing the defect shows a gain. If the Ru held all the change, its formal valence would be the charge plus 4. An atom's spin or share is that in its Voronoi cell.", "charges_tried": ["+2", "+1", "0", "−1", "−2"], "site": "5 of 6", "place_angstrom": [4.5, 9.42, 2.48], "bonds_of_the_Ti_that_was_there_in_r2scan": "O at 1.84, O at 1.88, O at 1.90, O at 1.93, O at 2.04 Å", "the_host_cells_atoms_by_number_of_bonds_in_r2scan": {"O": {"2": 16, "3": 49, "4": 7}, "Ti": {"5": 12, "6": 21, "7": 3}}, "structure_before_relaxing_made_from_the_r2scan_host": {"lattice_angstrom": [[10.598, 0.088, -0.123], [0.089, 10.547, -0.091], [-0.128, -0.089, 11.126]], "positions_angstrom": {"O1": [3.13, 9.48, 5.54], "O2": [3.75, 8.34, 9.42], "O3": [0.63, 1.91, 8.08], "O4": [7.34, 2.26, 3.4], "O5": [7.53, 2.37, 9.15], "O6": [6.27, 10.16, 5.37], "O7": [8.81, 9.53, 0.02], "O8": [8.12, 7.13, 4.63], "O9": [8.92, 0.26, 5.01], "O10": [9.63, 1.46, 10.42], "O11": [5.44, 4.07, 9.72], "O12": [1.95, 5.38, 2.14], "O13": [6.67, 7.08, 6.96], "O14": [5.39, 8.2, 3.67], "O15": [3.64, 4.04, 0.66], "O16": [0.79, 0.66, 3.8], "O17": [9.02, 5.43, 6.49], "O18": [6.1, 1.52, 6.97], "O19": [10.34, 7.64, 5.94], "O20": [7.91, 5.31, 10.35], "O21": [2.17, 3.1, 3.22], "O22": [5.11, 6.12, 11.08], "O23": [2.23, 6.89, 5.01], "O24": [5.13, 3.42, 3.04], "O25": [3.52, 4.98, 4.67], "O26": [7.21, 5.79, 2.03], "O27": [8.35, 9.03, 6.47], "O28": [0.64, 10.0, 6.58], "O29": [6.01, 10.56, 2.42], "O30": [3.5, 0.93, 7.66], "O31": [9.66, 4.08, 8.82], "O32": [0.9, 4.98, 6.38], "O33": [2.56, 6.31, 10.87], "O34": [4.18, 6.16, 2.51], "O35": [1.37, 2.35, 0.89], "O36": [4.38, 1.67, 1.07], "O37": [5.25, 1.43, 9.38], "O38": [9.12, 7.21, 8.45], "O39": [0.69, 5.95, 9.11], "O40": [3.6, 5.98, 8.48], "O41": [7.16, 1.04, 0.64], "O42": [3.0, 0.09, 2.86], "O43": [9.89, 7.13, 0.0], "O44": [0.43, 8.78, 4.14], "O45": [6.05, 5.76, 4.3], "O46": [0.76, 10.27, 1.14], "O47": [2.78, 3.23, 9.5], "O48": [1.81, 7.35, 7.38], "O49": [5.58, 9.85, 10.35], "O50": [8.08, 4.43, 4.51], "O51": [7.53, 10.13, 8.44], "O52": [6.28, 7.63, 9.26], "O53": [3.29, 3.84, 7.0], "O54": [4.33, 6.8, 6.23], "O55": [10.52, 4.6, 0.42], "O56": [8.95, 1.49, 7.19], "O57": [2.75, 0.55, 10.2], "O58": [6.61, 8.27, 1.22], "O59": [4.0, 8.55, 0.94], "O60": [9.91, 2.73, 2.27], "O61": [2.97, 8.24, 3.13], "O62": [1.12, 8.0, 1.58], "O63": [0.93, 8.61, 9.83], "O64": [8.27, 8.79, 3.0], "O65": [1.73, 1.91, 5.9], "O66": [6.5, 4.29, 7.0], "O67": [9.08, 0.44, 2.24], "O68": [4.9, 9.3, 7.54], "O69": [9.97, 2.68, 5.0], "O70": [6.81, 3.5, 1.24], "O71": [4.1, 1.34, 4.84], "O72": [-0.13, 4.94, 3.57], "Ti73": [7.53, 0.26, 6.55], "Ti74": [-0.62, 4.42, 5.19], "Ti75": [2.81, 5.58, 6.51], "Ti76": [0.62, 4.04, 2.14], "Ti77": [2.39, 1.54, 4.17], "Ti78": [2.83, 2.16, 11.14], "Ti79": [10.36, 1.41, 0.96], "Ti80": [6.63, 4.93, 0.08], "Ti81": [4.56, 0.14, 6.1], "Ti82": [7.0, 7.32, 3.13], "Ti83": [5.91, 1.85, 1.92], "Ti84": [4.88, 7.5, 7.9], "Ti85": [9.0, 1.65, 3.63], "Ti86": [9.2, 8.66, 4.8], "Ti87": [9.77, 5.48, 10.18], "Ti88": [9.52, 2.36, 8.8], "Ti89": [4.16, 10.36, 9.14], "Ti90": [2.43, 2.4, 7.66], "Ti91": [1.58, 8.54, 5.8], "Ti92": [3.72, 4.79, 10.17], "Ti93": [6.8, 0.66, 9.95], "Ti94": [6.84, 4.29, 3.14], "Ti95": [7.78, 9.87, 1.47], "Ti96": [1.46, 9.57, 2.8], "Ti97": [2.67, 6.98, 1.54], "Ti98": [10.57, 8.75, 0.02], "Ti99": [10.46, 6.39, 7.28], "Ti100": [7.19, 5.58, 5.88], "Ti101": [0.01, 1.09, 6.36], "Ti102": [2.07, 7.3, 9.3], "Ti103": [7.72, 8.19, 8.07], "Ti104": [3.97, 6.92, 4.31], "Ti105": [6.11, 2.94, 8.19], "Ti106": [3.55, 4.41, 2.94], "Ti107": [5.35, 7.99, 10.91], "Ru108": [4.5, 9.42, 2.48]}}, "gap_in_hse06_ev": 4.22, "gap_in_r2scan_ev": 2.98, "levels": [{"charges": "+2/+1", "above_valence_edge_in_hse06_ev": 1.12, "below_conduction_edge_in_hse06_ev": 3.09, "above_valence_edge_in_r2scan_ev": 0.6}, {"charges": "+1/0", "above_valence_edge_in_hse06_ev": 1.8, "below_conduction_edge_in_hse06_ev": 2.42, "above_valence_edge_in_r2scan_ev": 1.34}, {"charges": "0/−1", "above_valence_edge_in_hse06_ev": 2.53, "below_conduction_edge_in_hse06_ev": 1.68, "above_valence_edge_in_r2scan_ev": 1.94}, {"charges": "−1/−2", "above_valence_edge_in_hse06_ev": 3.36, "below_conduction_edge_in_hse06_ev": 0.86, "above_valence_edge_in_r2scan_ev": 2.51}], "vertical_levels": [{"from_charge": "+2", "to_charge": "+1", "above_valence_edge_in_hse06_ev": 2.09, "below_conduction_edge_in_hse06_ev": 2.13}, {"from_charge": "+1", "to_charge": "+2", "above_valence_edge_in_hse06_ev": -0.21, "below_conduction_edge_in_hse06_ev": 4.43, "notes_on_hse06": ["Here it lies within the valence band."]}, {"from_charge": "+1", "to_charge": "0", "above_valence_edge_in_hse06_ev": 2.56, "below_conduction_edge_in_hse06_ev": 1.66}, {"from_charge": "0", "to_charge": "+1", "above_valence_edge_in_hse06_ev": 1.02, "below_conduction_edge_in_hse06_ev": 3.2}, {"from_charge": "0", "to_charge": "−1", "above_valence_edge_in_hse06_ev": 3.32, "below_conduction_edge_in_hse06_ev": 0.9}, {"from_charge": "−1", "to_charge": "0", "above_valence_edge_in_hse06_ev": 1.8, "below_conduction_edge_in_hse06_ev": 2.42}, {"from_charge": "−2", "to_charge": "−1", "above_valence_edge_in_hse06_ev": 2.24, "below_conduction_edge_in_hse06_ev": 1.98}], "u_by_charge_in_hse06_ev": {"+1": 0.67, "0": 0.74, "−1": 0.83}, "states_in_hse06": [{"charge": "+2", "unpaired_electrons": 2, "carriers": "on or beside the defect", "lowest_of_the_charges_tried_at_fermi_levels": "below 1.12 eV", "formation_energy_in_r2scan_ev": 5.51, "correction_included_in_hse06_ev": 0.28, "bonds_of_the_added_Ru": "O at 1.81, O at 1.81, O at 1.82, O at 1.86, O at 2.06, O at 2.19 Å", "atoms_with_most_spin": [{"atom": "Ru108", "spin": 1.27}, {"atom": "O29", "spin": 0.18, "from_the_added_atom_angstrom": 1.8, "bonds": "Ru at 1.82, Ti at 2.02, Ti at 2.29 Å"}, {"atom": "O42", "spin": 0.18, "from_the_added_atom_angstrom": 1.8, "bonds": "Ru at 1.81, Ti at 2.06, Ti at 2.29 Å"}, {"atom": "O59", "spin": 0.13, "from_the_added_atom_angstrom": 1.8, "bonds": "Ru at 1.81, Ti at 2.02, Ti at 2.28 Å"}], "other_minima": [{"uncorrected_energy_over_this_in_hse06_ev": 0.09, "unpaired_electrons": 4, "carriers": "some trapped elsewhere in the film"}, {"uncorrected_energy_over_this_in_hse06_ev": 0.3, "unpaired_electrons": 0}], "unpaired_electrons_tried_in_either_method": [0, 2, 4], "starts": {"HSE06": 3, "r²SCAN": 18}, "largest_force_ev_per_angstrom": 0.039, "relaxed_positions_of_atoms_that_moved_over_0.15_angstrom": {"O6": [6.18, 10.17, 5.54], "O16": [0.97, 0.61, 3.69], "O18": [6.38, 1.74, 6.93], "O42": [3.19, -0.03, 2.83], "O56": [9.03, 1.41, 7.3], "O58": [6.32, 8.41, 1.38], "O59": [3.9, 8.65, 0.88], "O68": [4.74, 9.25, 7.55], "Ti81": [4.36, -0.02, 6.07], "Ti107": [5.28, 8.01, 10.76], "Ru108": [4.62, 9.34, 2.4]}}, {"charge": "+1", "unpaired_electrons": 3, "carriers": "on or beside the defect", "lowest_of_the_charges_tried_at_fermi_levels": "above 1.12 eV and below 1.80 eV", "formation_energy_in_r2scan_ev": 6.11, "correction_included_in_hse06_ev": 0.13, "bonds_of_the_added_Ru": "O at 1.87, O at 1.88, O at 1.94, O at 1.95, O at 2.01, O at 2.05 Å", "atoms_with_most_spin": [{"atom": "Ru108", "spin": 2.04}, {"atom": "O29", "spin": 0.26, "from_the_added_atom_angstrom": 1.9, "bonds": "Ru at 1.88, Ti at 1.98, Ti at 2.19 Å"}, {"atom": "O42", "spin": 0.22, "from_the_added_atom_angstrom": 1.9, "bonds": "Ru at 1.87, Ti at 2.05, Ti at 2.16 Å"}, {"atom": "O59", "spin": 0.12, "from_the_added_atom_angstrom": 1.9, "bonds": "Ti at 1.92, Ru at 1.94, Ti at 2.17 Å"}], "other_minima": [{"uncorrected_energy_over_this_in_hse06_ev": 0.19, "unpaired_electrons": 1}, {"uncorrected_energy_over_this_in_hse06_ev": 0.24, "unpaired_electrons": 3}], "unpaired_electrons_tried_in_either_method": [1, 3], "starts": {"HSE06": 3, "r²SCAN": 15}, "largest_force_ev_per_angstrom": 0.039, "relaxed_positions_of_atoms_that_moved_over_0.15_angstrom": {"O1": [3.47, 8.72, 5.59], "O3": [0.85, 1.91, 7.98], "O5": [7.7, 2.36, 9.15], "O6": [6.28, 10.24, 5.58], "O11": [5.49, 4.1, 9.89], "O15": [3.59, 4.09, 0.79], "O18": [6.7, 1.88, 6.81], "O23": [2.22, 6.74, 4.88], "O25": [3.46, 4.64, 4.69], "O28": [1.0, 9.98, 6.36], "O29": [5.91, 10.6, 2.31], "O30": [3.69, 0.72, 7.4], "O31": [9.81, 4.01, 8.83], "O33": [2.57, 6.44, 10.99], "O34": [4.04, 6.26, 2.73], "O36": [4.51, 1.74, 0.85], "O37": [5.42, 1.43, 9.1], "O40": [3.7, 6.05, 8.77], "O42": [2.76, 0.25, 2.34], "O47": [2.83, 3.38, 9.61], "O53": [3.35, 3.66, 7.19], "O54": [4.26, 6.42, 6.36], "O56": [9.28, 1.28, 7.21], "O57": [2.86, 0.91, 9.75], "O59": [4.1, 8.6, 1.14], "O61": [2.83, 8.52, 3.19], "O65": [1.99, 1.88, 5.79], "O66": [6.47, 4.49, 7.1], "O68": [5.02, 9.18, 7.6], "O71": [3.95, 0.43, 4.4], "Ti73": [7.72, 0.3, 6.52], "Ti75": [2.81, 5.12, 6.24], "Ti81": [4.48, -0.37, 6.07], "Ti83": [5.97, 1.94, 1.79], "Ti84": [4.91, 7.35, 7.99], "Ti88": [9.68, 2.29, 8.76], "Ti89": [4.26, 10.3, 9.03], "Ti90": [2.65, 2.19, 8.0], "Ti91": [1.49, 8.25, 5.77], "Ti92": [3.86, 4.91, 10.27], "Ti96": [1.29, 9.55, 2.73], "Ti101": [0.29, 1.06, 6.23], "Ti104": [4.01, 7.05, 4.57], "Ti105": [6.31, 2.96, 8.12], "Ti106": [3.51, 4.45, 2.8], "Ru108": [4.3, 9.71, 2.71]}}, {"charge": "0", "unpaired_electrons": 2, "carriers": "on or beside the defect", "lowest_of_the_charges_tried_at_fermi_levels": "above 1.80 eV and below 2.53 eV", "formation_energy_in_r2scan_ev": 7.45, "bonds_of_the_added_Ru": "O at 1.88, O at 1.98, O at 2.00, O at 2.01, O at 2.01, O at 2.13 Å", "atoms_with_most_spin": [{"atom": "Ru108", "spin": 1.52}, {"atom": "O42", "spin": 0.19, "from_the_added_atom_angstrom": 1.9, "bonds": "Ru at 1.88, Ti at 2.00, Ti at 2.12 Å"}], "other_minima": [{"uncorrected_energy_over_this_in_hse06_ev": 0.15, "unpaired_electrons": 0}, {"uncorrected_energy_over_this_in_hse06_ev": 0.37, "unpaired_electrons": 4}], "unpaired_electrons_tried_in_either_method": [0, 2, 4], "starts": {"HSE06": 3, "r²SCAN": 14}, "largest_force_ev_per_angstrom": 0.026, "relaxed_positions_of_atoms_that_moved_over_0.15_angstrom": {"O1": [3.45, 8.75, 5.57], "O3": [0.86, 1.91, 7.99], "O5": [7.71, 2.35, 9.15], "O6": [6.29, 10.22, 5.58], "O10": [9.74, 1.38, 10.34], "O11": [5.5, 4.1, 9.89], "O16": [0.82, 0.62, 3.96], "O18": [6.7, 1.87, 6.81], "O23": [2.23, 6.73, 4.89], "O25": [3.45, 4.63, 4.69], "O28": [1.0, 9.97, 6.39], "O30": [3.71, 0.74, 7.39], "O31": [9.82, 4.0, 8.84], "O33": [2.56, 6.43, 10.98], "O34": [4.04, 6.25, 2.74], "O36": [4.5, 1.7, 0.88], "O37": [5.42, 1.43, 9.11], "O40": [3.71, 6.05, 8.77], "O42": [2.73, 0.23, 2.4], "O47": [2.85, 3.37, 9.61], "O53": [3.35, 3.67, 7.19], "O54": [4.27, 6.44, 6.35], "O56": [9.29, 1.28, 7.21], "O57": [2.86, 0.9, 9.74], "O59": [4.06, 8.55, 1.11], "O61": [2.83, 8.47, 3.18], "O65": [1.99, 1.88, 5.81], "O66": [6.47, 4.48, 7.1], "O68": [5.01, 9.19, 7.59], "O71": [3.99, 0.54, 4.42], "Ti73": [7.73, 0.3, 6.52], "Ti75": [2.82, 5.14, 6.24], "Ti81": [4.48, -0.35, 6.04], "Ti84": [4.9, 7.36, 7.99], "Ti88": [9.69, 2.28, 8.76], "Ti89": [4.26, 10.3, 9.02], "Ti90": [2.65, 2.2, 7.98], "Ti91": [1.49, 8.25, 5.78], "Ti92": [3.87, 4.91, 10.26], "Ti96": [1.31, 9.54, 2.74], "Ti101": [0.3, 1.05, 6.23], "Ti104": [4.01, 7.07, 4.55], "Ti105": [6.32, 2.95, 8.13], "Ru108": [4.31, 9.7, 2.73]}}, {"charge": "−1", "unpaired_electrons": 1, "carriers": "on or beside the defect", "lowest_of_the_charges_tried_at_fermi_levels": "above 2.53 eV and below 3.36 eV", "formation_energy_in_r2scan_ev": 9.39, "correction_included_in_hse06_ev": -0.05, "bonds_of_the_added_Ru": "O at 1.96, O at 2.02, O at 2.03, O at 2.06, O at 2.10, O at 2.23 Å", "atoms_with_most_spin": [{"atom": "Ru108", "spin": 0.82}], "other_minima": [{"uncorrected_energy_over_this_in_hse06_ev": 0.16, "unpaired_electrons": 3}, {"uncorrected_energy_over_this_in_hse06_ev": 1.02, "unpaired_electrons": 5}], "unpaired_electrons_tried_in_either_method": [1, 3, 5], "starts": {"HSE06": 5, "r²SCAN": 18}, "largest_force_ev_per_angstrom": 0.037, "relaxed_positions_of_atoms_that_moved_over_0.15_angstrom": {"O1": [3.28, 8.94, 5.55], "O3": [0.79, 1.93, 8.0], "O5": [7.68, 2.35, 9.18], "O6": [6.25, 10.19, 5.57], "O16": [0.75, 0.62, 3.98], "O18": [6.57, 1.82, 6.87], "O28": [0.85, 9.99, 6.48], "O30": [3.67, 0.82, 7.46], "O34": [4.11, 6.25, 2.66], "O37": [5.38, 1.41, 9.2], "O42": [2.65, 0.23, 2.52], "O56": [9.19, 1.34, 7.22], "O57": [2.84, 0.63, 10.01], "O59": [4.06, 8.49, 1.07], "O61": [2.86, 8.39, 3.16], "O65": [1.93, 1.87, 5.84], "O66": [6.49, 4.44, 7.08], "O71": [4.0, 0.67, 4.47], "Ti81": [4.42, -0.27, 6.04], "Ti88": [9.66, 2.31, 8.77], "Ti90": [2.57, 2.32, 7.66], "Ti91": [1.46, 8.34, 5.77], "Ti101": [0.19, 1.06, 6.26], "Ti104": [3.95, 7.05, 4.43], "Ti105": [6.29, 2.97, 8.18], "Ru108": [4.34, 9.69, 2.76]}}, {"charge": "−2", "unpaired_electrons": 0, "carriers": "on or beside the defect", "lowest_of_the_charges_tried_at_fermi_levels": "above 3.36 eV", "formation_energy_in_r2scan_ev": 11.89, "correction_included_in_hse06_ev": -0.05, "bonds_of_the_added_Ru": "O at 2.00, O at 2.05, O at 2.10, O at 2.10, O at 2.10, O at 2.26 Å", "other_minima": [{"uncorrected_energy_over_this_in_hse06_ev": 0.03, "unpaired_electrons": 2}, {"uncorrected_energy_over_this_in_hse06_ev": 0.46, "unpaired_electrons": 4, "carriers": "some trapped elsewhere in the film"}], "unpaired_electrons_tried_in_either_method": [0, 2, 4], "starts": {"HSE06": 4, "r²SCAN": 17}, "largest_force_ev_per_angstrom": 0.019, "relaxed_positions_of_atoms_that_moved_over_0.15_angstrom": {"O1": [3.23, 9.05, 5.58], "O3": [0.75, 1.97, 7.99], "O6": [6.22, 10.14, 5.58], "O14": [5.62, 8.19, 3.72], "O16": [0.73, 0.65, 3.99], "O18": [6.46, 1.74, 6.89], "O25": [3.37, 4.68, 4.83], "O28": [0.82, 10.0, 6.5], "O30": [3.65, 0.88, 7.52], "O34": [4.0, 6.35, 2.85], "O37": [5.35, 1.4, 9.25], "O42": [2.64, 0.27, 2.53], "O45": [6.06, 5.54, 4.37], "O46": [0.6, 10.3, 1.07], "O56": [9.14, 1.35, 7.21], "O57": [2.8, 0.62, 10.07], "O58": [6.75, 8.25, 1.15], "O59": [4.09, 8.43, 1.16], "O61": [2.72, 8.48, 3.19], "O65": [1.93, 1.9, 5.85], "O71": [4.02, 0.72, 4.5], "Ti77": [2.36, 1.49, 4.02], "Ti81": [4.43, -0.16, 6.08], "Ti91": [1.4, 8.32, 5.76], "Ti96": [1.28, 9.65, 2.72], "Ti101": [0.19, 1.09, 6.29], "Ti104": [3.9, 7.55, 4.41], "Ti106": [3.54, 4.52, 3.11], "Ti107": [5.28, 8.04, 11.05], "Ru108": [4.34, 9.62, 2.87]}}]}